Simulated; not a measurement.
{"formula": "Sr2TbCu2GaO7", "space_group": "Ima2", "property": "phonon spectrum", "method": {"name": "harmonic phonons by finite displacements in r²SCAN", "program": "Our DFT code for the forces and phonopy 4.13 for the interpolation, with our own scripts for the force constants and sums", "known_error": "In our tests of r²SCAN on magnetic insulators, mostly with a U, the highest optical frequency at Γ, without any longitudinal shift, was typically 1% from the measured one and at worst 35% (17 crystals), and the entropy, which lacks the spins' part, up to 22% too low (4)."}, "notes": ["The force constants are from frozen waves at 5 distinct wavevectors, on a superlattice that is at least 10 Å across.", "The LO–TO splitting is from Born charges and ε∞ found by perturbation theory in our DFT code with PBEsol+U, on the crystal as relaxed in PBEsol+U, with a U of 7 eV on Cu, so the longitudinal modes and the highest frequency are less sure than the rest.", "The optical frequencies at Γ are without the shift of the longitudinal modes.", "The sums over the modes are given whether or not the crystal survives to each temperature, and leave out anharmonicity, thermal expansion and the spins' part.", "The sums also lack the part of the 4f electrons that are held in the core.", "An instability between the calculated wavevectors could be missed, as could a weak one to a uniform strain.", "The Debye temperature is that of a Debye spectrum with the same mean frequency, and can lie far from the usual one, which rests on the sound waves.", "The dispersion's lines are in the reciprocal axes of the conventional cell, and run from Γ up to the wave that doubles the primitive cell. A point with * is interpolated, which is least sure for the lowest branches, and can make a real mode imaginary. At ζ = 0 the longitudinal modes have their shift for that direction.", "Wavevectors q are in the reciprocal axes of the conventional cell. After ≡ comes the shortest equivalent one.", "Our tests of these vibrations against measurement had no crystal with a partly filled 4f shell in the core.", "The remaining notes are on the crystal's structure and ground state.", "Tb is calculated as trivalent, with its 4f electrons held in the core, so their moment and levels are left out. Its PAW file is pslibrary's, regenerated with an added f projector that was set by agreement with VASP.", "Tb's filled 4f level can really lie above the anions' bands, and narrow the gap greatly.", "r²SCAN can choose the wrong magnetic order, or give one to a crystal that really has none."], "caution": "The crystal's structure or ground state is in some doubt; see the notes after the results.", "structure": {"cell": {"a": 22.905, "b": 5.469, "c": 5.374}, "sites": [["Sr", "8c", 0.151, 0.0155, 0], ["Tb", "4a", 0, 0, 0.0025], ["Cu", "8c", 0.0715, 0.5007, 0.0029], ["Ga", "4b", 0.25, 0.57, 0.9603], ["O", "4b", 0.25, 0.6176, 0.6104], ["O", "8c", 0.0624, 0.2473, 0.2503], ["O", "8c", 0.0647, 0.7518, 0.7548], ["O", "8c", 0.1761, 0.042, 0.5244]], "relaxed_in": "r²SCAN", "starting_structure": "a calculated one from the Materials Project"}, "values": {"has_imaginary_modes": false, "highest_frequency_cm-1": 706, "optical_frequencies_at_gamma_cm-1": [73, 75, 78, 83, 96, 106, 109, 113, 125, 127, 127, 128, 131, 133, 134, 140, 140, 145, 148, 148, 151, 153, 160, 162, 168, 170, 171, 187, 189, 193, 204, 217, 220, 237, 239, 243, 244, 255, 259, 264, 301, 306, 306, 307, 312, 317, 321, 327, 328, 336, 337, 351, 376, 387, 389, 408, 430, 438, 450, 450, 456, 469, 518, 544, 590, 597, 600, 604, 606, 613, 621, 642, 646, 656, 676], "highest_longitudinal_frequency_at_gamma_cm-1": 702, "frequencies_at_zone_boundary_cm-1": {"q = (0, 0, 1) ≡ (1, 0, 0)": [36, 38, 46, 47, 66, 85, 87, 94, 97, 108, 109, 127, 128, 128, 130, 133, 133, 133, 139, 142, 143, 146, 147, 149, 157, 157, 161, 164, 167, 182, 189, 194, 198, 212, 218, 219, 232, 238, 240, 255, 263, 266, 276, 292, 295, 308, 308, 315, 321, 322, 329, 336, 336, 351, 376, 387, 389, 404, 419, 438, 440, 444, 450, 456, 477, 518, 545, 590, 593, 600, 604, 605, 615, 627, 638, 646, 676, 706], "q = (1/2, 1/2, 0)": [49, 67, 78, 89, 92, 94, 100, 101, 104, 104, 108, 109, 116, 121, 123, 128, 133, 141, 144, 146, 152, 153, 159, 161, 170, 171, 180, 187, 188, 194, 208, 210, 215, 219, 234, 242, 242, 246, 248, 248, 252, 260, 275, 280, 280, 289, 290, 298, 310, 312, 321, 326, 334, 334, 358, 370, 392, 409, 412, 428, 451, 472, 480, 486, 500, 500, 522, 522, 565, 589, 608, 619, 625, 639, 647, 647, 657, 683], "q = (0, 1/2, 1/2)": [72, 74, 75, 80, 86, 92, 92, 94, 98, 98, 105, 108, 118, 125, 125, 129, 130, 138, 144, 147, 156, 160, 168, 173, 176, 180, 184, 191, 191, 195, 195, 199, 209, 230, 246, 251, 253, 257, 269, 275, 275, 279, 283, 286, 288, 292, 319, 321, 322, 330, 332, 339, 360, 366, 367, 369, 372, 380, 430, 439, 446, 454, 464, 465, 540, 544, 545, 553, 572, 576, 588, 589, 596, 596, 635, 636, 674, 674], "q = (1/2, 0, 1/2)": [78, 78, 84, 84, 93, 93, 100, 100, 104, 104, 117, 117, 121, 121, 133, 133, 139, 139, 144, 144, 154, 154, 162, 162, 166, 166, 183, 183, 192, 192, 211, 211, 219, 219, 237, 237, 246, 246, 250, 250, 261, 261, 278, 278, 287, 287, 303, 303, 315, 315, 318, 318, 336, 336, 361, 361, 408, 408, 438, 438, 450, 450, 474, 474, 508, 508, 514, 514, 558, 558, 612, 612, 631, 631, 650, 650, 675, 675]}, "dispersion_cm-1": {"(ζ, 0, 0)": {"ζ = 0": [0, 0, 0, 73, 75, 79, 83, 96, 106, 109, 114, 125, 127, 127, 128, 131, 133, 134, 140, 141, 145, 148, 148, 151, 153, 160, 162, 168, 171, 174, 187, 193, 198, 204, 218, 237, 239, 240, 243, 244, 255, 259, 264, 301, 306, 307, 309, 312, 321, 322, 327, 336, 337, 351, 376, 387, 389, 408, 428, 430, 438, 450, 450, 456, 475, 518, 544, 590, 597, 600, 604, 606, 613, 621, 642, 646, 676, 702], "ζ = 1/2*": [21, 21, 39, 61, 61, 88, 89, 96, 104, 106, 109, 127, 128, 128, 129, 131, 133, 133, 139, 140, 145, 146, 148, 151, 154, 160, 162, 162, 170, 180, 188, 193, 198, 209, 218, 225, 236, 239, 240, 255, 258, 264, 268, 297, 300, 308, 309, 314, 321, 322, 328, 336, 337, 351, 376, 387, 389, 406, 423, 434, 438, 448, 450, 456, 476, 518, 544, 590, 595, 600, 605, 606, 614, 624, 640, 646, 676, 704], "ζ = 1": [36, 38, 46, 47, 66, 85, 87, 94, 97, 108, 109, 127, 128, 128, 130, 133, 133, 133, 139, 142, 143, 146, 147, 149, 157, 157, 161, 164, 167, 182, 189, 194, 198, 212, 218, 219, 232, 238, 240, 255, 263, 266, 276, 292, 295, 308, 308, 315, 321, 322, 329, 336, 336, 351, 376, 387, 389, 404, 419, 438, 440, 444, 450, 456, 477, 518, 545, 590, 593, 600, 604, 605, 615, 627, 638, 646, 676, 706]}, "(0, ζ, 0)": {"ζ = 0": [0, 0, 0, 73, 75, 78, 83, 96, 106, 109, 113, 125, 127, 127, 128, 131, 133, 134, 140, 142, 145, 148, 148, 152, 158, 160, 162, 168, 170, 180, 189, 192, 193, 204, 217, 220, 237, 239, 243, 244, 259, 264, 272, 301, 305, 306, 307, 312, 317, 321, 327, 328, 336, 337, 376, 387, 389, 393, 408, 436, 438, 450, 456, 456, 469, 518, 556, 590, 597, 600, 604, 613, 613, 642, 646, 656, 664, 677], "ζ = 1/2*": [49, 66, 80, 89, 90, 95, 97, 99, 105, 107, 107, 112, 118, 119, 122, 124, 134, 139, 145, 149, 152, 154, 158, 164, 168, 171, 179, 187, 188, 194, 206, 213, 215, 220, 233, 242, 243, 247, 247, 248, 252, 261, 275, 280, 280, 289, 290, 298, 310, 311, 320, 329, 333, 334, 355, 373, 392, 404, 419, 424, 452, 470, 482, 485, 500, 500, 522, 522, 565, 589, 608, 620, 623, 642, 643, 648, 657, 683], "ζ = 1": [36, 38, 46, 47, 66, 85, 87, 94, 97, 108, 109, 127, 128, 128, 130, 133, 133, 133, 139, 142, 143, 146, 147, 149, 157, 157, 161, 164, 167, 182, 189, 194, 198, 212, 218, 219, 232, 238, 240, 255, 263, 266, 276, 292, 295, 308, 308, 315, 321, 322, 329, 336, 336, 351, 376, 387, 389, 404, 419, 438, 440, 444, 450, 456, 477, 518, 545, 590, 593, 600, 604, 605, 615, 627, 638, 646, 676, 706]}, "(0, 0, ζ)": {"ζ = 0": [0, 0, 0, 73, 75, 78, 83, 97, 106, 113, 115, 125, 127, 128, 129, 131, 133, 134, 140, 141, 145, 148, 148, 151, 153, 160, 167, 170, 171, 182, 187, 189, 193, 204, 217, 220, 237, 243, 244, 255, 259, 260, 264, 302, 305, 306, 307, 312, 317, 321, 327, 328, 337, 351, 368, 376, 387, 408, 414, 430, 438, 450, 450, 456, 469, 518, 544, 592, 597, 600, 606, 613, 621, 642, 644, 656, 662, 676], "ζ = 1/2*": [77, 81, 81, 87, 92, 94, 98, 100, 106, 107, 113, 119, 119, 121, 133, 136, 137, 138, 142, 150, 150, 154, 158, 163, 167, 168, 183, 183, 190, 195, 211, 212, 216, 222, 234, 241, 246, 247, 249, 249, 255, 268, 276, 283, 283, 287, 302, 306, 307, 318, 318, 324, 335, 337, 353, 368, 404, 412, 434, 444, 445, 451, 474, 474, 508, 508, 514, 514, 558, 558, 611, 615, 627, 637, 645, 652, 675, 675], "ζ = 1": [36, 38, 46, 47, 66, 85, 87, 94, 97, 108, 109, 127, 128, 128, 130, 133, 133, 133, 139, 142, 143, 146, 147, 149, 157, 157, 161, 164, 167, 182, 189, 194, 198, 212, 218, 219, 232, 238, 240, 255, 263, 266, 276, 292, 295, 308, 308, 315, 321, 322, 329, 336, 336, 351, 376, 387, 389, 404, 419, 438, 440, 444, 450, 456, 477, 518, 545, 590, 593, 600, 604, 605, 615, 627, 638, 646, 676, 706]}}, "density_of_states": {"bin_width_cm-1": 40, "percent_of_modes": [0, 4, 12, 14, 10, 7, 9, 8, 6, 4, 4, 5, 2, 2, 4, 5, 4, 1]}, "mean_frequency_cm-1": 294, "mean_frequency_by_element_cm-1": {"Sr": 135, "Tb": 128, "Cu": 225, "Ga": 246, "O": 391}, "debye_temperature_of_the_mean_frequency_K": 565, "widest_gap_cm-1": 0, "zero_point_energy_meV_per_atom": 54.8, "vibrational_free_energy_meV_per_atom": {"50 K": 55, "100 K": 52, "200 K": 41, "298 K": 20, "600 K": -80, "1000 K": -270}, "vibrational_entropy_J_per_K_mol_atoms": {"50 K": 1.7, "100 K": 6.5, "200 K": 16.0, "298 K": 23.6, "600 K": 39.2, "1000 K": 51.5}, "isochoric_heat_capacity_J_per_K_mol_atoms": {"50 K": 4.0, "100 K": 10.1, "200 K": 17.3, "298 K": 20.5, "600 K": 23.6, "1000 K": 24.4}, "isochoric_specific_heat_at_298_K_J_per_g_K": 0.415, "mean_on_site_force_constant_N_per_m": {"Sr": 112, "Tb": 180, "Cu": 240, "Ga": 355, "O": 169}, "rms_displacement_along_one_axis_at_298_K_Å": {"Sr": 0.087, "Tb": 0.068, "Cu": 0.072, "Ga": 0.074, "O": 0.089}, "rms_displacement_along_one_axis_at_0_K_Å": {"Sr": 0.041, "Tb": 0.031, "Cu": 0.039, "Ga": 0.038, "O": 0.059}, "rms_displacement_by_axis_at_298_K_Å": {"Sr": {"a": 0.076, "b": 0.093, "c": 0.091}, "Tb": {"a": 0.07, "b": 0.067, "c": 0.066}, "Cu": {"a": 0.093, "b": 0.058, "c": 0.058}, "Ga": {"a": 0.066, "b": 0.078, "c": 0.076}, "O": {"a": 0.092, "b": 0.088, "c": 0.087}}}, "ground_state": {"method": "r²SCAN", "program": "our DFT code", "energy_above_hull_meV_per_atom": 0, "magnetic_order_without_4f_moments": "antiferromagnetic"}, "notes_on_the_results": {"notes": ["The zone's boundary is listed only where a wave doubles the cell. The softest mode there has 43% of its kinetic energy on Tb, 25% on Cu, 18% on Sr and 14% on O, and moves the atoms mostly along c. Tb moves furthest.", "The spectrum has no gap wider than 6 cm⁻¹.", "The forces are those of its calculated antiferromagnetic order at 0 K.", "The remaining notes are on the crystal's structure and ground state.", "Without a U, the gap in r²SCAN of a compound with moments on an open d shell can be several times too narrow."]}, "run_times": {"this_property": ["Our DFT code, r²SCAN single point, 183 runs (spin-polarised): from 65 s (26 atoms, 200 k-points) to 13 min (52 atoms, 100 k-points) on 16 vCPUs, summing to 14 h.", "Our DFT code, PBEsol+U single point, 2 runs (26 atoms, 25 k-points, spin-polarised): 47 s to 2.5 min each on 4 vCPUs.", "Our DFT code, PBEsol+U single point (26 atoms, 147 k-points, spin-polarised): 2.5 min on 16 vCPUs (Intel Xeon).", "Our DFT code, PBEsol+U search for the lowest filling of the orbitals (26 atoms, 9 k-points, spin-polarised, light settings): 2.3 min on 4 vCPUs (Intel Xeon).", "Our DFT code, PBEsol+U relaxation (26 atoms, 25 k-points, spin-polarised, 8 steps): 2.7 min on 16 vCPUs (Intel Xeon).", "Our DFT code, PBEsol+U single point with band energies, 3 runs (26 atoms, 147 k-points, spin-polarised): from 89 s (bands at 46 k-points) to 5.4 min (bands at 155 k-points) on 16 vCPUs, summing to 9.9 min.", "Our DFT code, PBEsol+U DFPT permittivity and Born charges with their ground state (26 atoms, 64 k-points, spin-polarised): 29 min on 32 vCPUs (Intel Xeon).", "phonopy, phonon spectrum and thermal properties from given force constants (26 atoms): 13 s on 4 vCPUs (AMD EPYC).", "phonopy, phonon density of states from given force constants (26 atoms): 7 s on 4 vCPUs (AMD EPYC).", "phonopy, phonon dispersion from given force constants (26 atoms): 2 s on 4 vCPUs (AMD EPYC).", "Together these used 240 vCPU-hours."]}}